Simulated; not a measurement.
{"formula": "C12H30IKN6O6", "space_group": "R-3", "property": "electric field gradients and quadrupole couplings", "method": {"name": "r²SCAN+rVV10", "program": "dft", "known_error": "In our tests on 74 crystals, 83 quadrupole couplings of various elements lay typically 10% from the measured ones, and within 25% four times in five, though small ones can be far off."}, "notes": ["The gradients are for atoms at rest. Vzz is the tensor's principal value of largest size. A coupling is the size of eQVzz/h, for the isotope's tabulated quadrupole moment Q (Stone, IAEA, INDC(NDS)-0833, 2021). A site's number counts its element's sites in the structure's order.", "Spin–orbit coupling is left out, which can move the gradients at and beside I. In our tests it moved some heavy elements' by next to nothing, and Bi's in Bi₂Se₃ by over half.", "Our tests had no ²H, and no ¹⁴N in a molecule. Where water or a CH₃, NH₃ or NH₄ group turns, a measured coupling is an average, and can be far smaller.", "The remaining notes are on the crystal's structure and ground state.", "In a crystal of molecules, the gap in r²SCAN+rVV10 was typically 35 to 45% narrower than by G₀W₀ in our tests.", "With spin–orbit coupling a gap in r²SCAN+rVV10 is usually too narrow, so it needn't be nearer the real one than the gap without."], "caution": "Some of these results are doubtful; see the notes after them.", "values": {"sites": {"K": {"Vzz_1e21_V_per_m2": -4.95, "asymmetry": 0.0, "isotope": "39K", "quadrupole_coupling_size_MHz": 7.21, "highest_NQR_line_MHz": 3.61}, "C1": {"Vzz_1e21_V_per_m2": 2.26, "asymmetry": 0.14}, "C2": {"Vzz_1e21_V_per_m2": 3.09, "asymmetry": 0.04}, "O": {"Vzz_1e21_V_per_m2": 15.7, "asymmetry": 0.81, "isotope": "17O", "quadrupole_coupling_size_MHz": 9.74, "highest_NQR_line_MHz": 2.66}, "N": {"Vzz_1e21_V_per_m2": -8.14, "asymmetry": 0.22, "isotope": "14N", "quadrupole_coupling_size_MHz": 4.02, "highest_NQR_line_MHz": 3.24}, "H1": {"Vzz_1e21_V_per_m2": 3.58, "asymmetry": 0.11, "isotope": "2H", "quadrupole_coupling_size_MHz": 0.247, "highest_NQR_line_MHz": 0.192}, "H2": {"Vzz_1e21_V_per_m2": 2.58, "asymmetry": 0.03, "isotope": "2H", "quadrupole_coupling_size_MHz": 0.178, "highest_NQR_line_MHz": 0.135}, "H3": {"Vzz_1e21_V_per_m2": 2.3, "asymmetry": 0.22, "isotope": "2H", "quadrupole_coupling_size_MHz": 0.159, "highest_NQR_line_MHz": 0.128}, "H4": {"Vzz_1e21_V_per_m2": 2.55, "asymmetry": 0.06, "isotope": "2H", "quadrupole_coupling_size_MHz": 0.176, "highest_NQR_line_MHz": 0.135}, "H5": {"Vzz_1e21_V_per_m2": 3.54, "asymmetry": 0.1, "isotope": "2H", "quadrupole_coupling_size_MHz": 0.244, "highest_NQR_line_MHz": 0.19}, "I": {"Vzz_1e21_V_per_m2": 0.57, "asymmetry": 0.0, "Vzz_axis": "along c", "isotope": "127I", "quadrupole_coupling_size_MHz": 9.5, "highest_NQR_line_MHz": 2.85}}}, "structure": {"cell": {"a": 10.794, "c": 15.32}, "sites": [["K", "3a", 0, 0, 0], ["C", "18f", 0.0272, 0.1471, 0.2479], ["C", "18f", 0.0279, 0.1495, 0.7798], ["O", "18f", 0.0331, 0.1761, 0.8706], ["N", "18f", 0.0489, 0.284, 0.2148], ["H", "18f", 0.0352, 0.5665, 0.0906], ["H", "18f", 0.0263, 0.1493, 0.3195], ["H", "18f", 0.0371, 0.2708, 0.8787], ["H", "18f", 0.0464, 0.2465, 0.7448], ["H", "18f", 0.0441, 0.4525, 0.8172], ["I", "3b", 0, 0, 0.5]], "relaxed_in": "r²SCAN+rVV10", "starting_structure": "a measured one from the Crystallography Open Database"}, "ground_state": {"method": "r²SCAN+rVV10", "program": "dft", "energy_above_hull_meV_per_atom": 141, "magnetic_order": "none"}, "notes_on_the_results": {"notes": ["By Löwdin's projections, I's p orbital along the axis of Vzz holds 1.90 electrons, and the two across it 1.91 each on average. These counts move charge from anions to cations, so they compare only between sites with like neighbours, and to about 0.03 electron. In our tests an imbalance of under 0.2 electron followed the gradient poorly.", "Where the asymmetry is near 1, Vzz's sign and axis say little."]}, "run_times": {"this_property": ["r²SCAN+rVV10 single point with electric field gradients (56 atoms, 100 k-points): 14 s on 16 vCPUs (AMD EPYC).", "r²SCAN+rVV10 single point (56 atoms, 100 k-points): 18 s on 16 vCPUs (AMD EPYC).", "Together these used 8.5 vCPU-minutes."]}}